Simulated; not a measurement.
{"series": "AlN with n La on cation sites, in a cell of 48 formula units, with the dopants filling adjacent basal planes in turn, stress-free", "what_changes": "the number n", "about": "These values are gathered from the members' own records, and the series may have further members that aren't given here. A pair of members is compared in the methods that have both. The methods disagree on it if two put it in opposite orders, each by more than any stated margin, and it's otherwise too close to tell if one is within that margin. Signs are counted likewise. A percentage is null where the mean size is within the margin. Agreement between methods doesn't show that they're right.", "quantities": [{"quantity": "the rock salt phase's energy over the wurtzite phase's, in meV per formula unit"}, {"quantity": "the wurtzite phase's gap, in eV", "methods_and_checks": ["DFT, from structures that the learned potential PET-MAD proposed. Each semilocal functional has its own relaxations, and any other method is a single point on those of r²SCAN+rVV10. The gap counts a defect's level. The nearest checks against measurements follow. The HSE06 gap, against AlScN, AlBN, AlYN and ZnMgO films: 12% off on 13 values (mark 10%); the changes are 39% off; 7 of 8 go the right way. This missed our marks."], "agreement": {"margin": 0.03, "all methods": {"on_each_pair's_order": {"agree": 6, "disagree": 0}}, "r²SCAN against r²SCAN+rVV10": {"on_each_pair's_order": {"agree": 6, "disagree": 0}, "mean_difference": 0.0325, "mean_absolute_difference_as_percent_of_the_mean_size": 1.2}, "PBEsol against r²SCAN+rVV10": {"on_each_pair's_order": {"agree": 6, "disagree": 0}, "mean_difference": -0.52, "mean_absolute_difference_as_percent_of_the_mean_size": 19.1}, "LDA against r²SCAN+rVV10": {"on_each_pair's_order": {"agree": 6, "disagree": 0}, "mean_difference": -0.445, "mean_absolute_difference_as_percent_of_the_mean_size": 16.3}, "HSE06 against r²SCAN+rVV10": {"on_each_pair's_order": {"agree": 6, "disagree": 0}, "mean_difference": 0.755, "mean_absolute_difference_as_percent_of_the_mean_size": 27.7}}}, {"quantity": "the barrier to uniform reversal by the layered hexagonal structure, in meV per formula unit"}, {"quantity": "the barrier on the lowest free path found, in meV per formula unit"}, {"quantity": "the polarisation that reverses by the layered hexagonal structure, in μC/cm²", "methods_and_checks": ["DFT, from structures that the learned potential PET-MAD proposed. Each semilocal functional has its own relaxations, and any other method is a single point on those of r²SCAN+rVV10. The nearest checks against measurements follow, for r²SCAN+rVV10. The polarisation, against the remanent one of AlScN, AlBN, AlYN, AlGdN, GaScN and ZnMgO films: 7% off on 15 values (mark 10%); the changes are 37% off; 6 of 6 go the right way. This met our marks."], "agreement": {"margin": 0.3, "all methods": {"on_each_pair's_order": {"agree": 6, "disagree": 0}}, "r²SCAN against r²SCAN+rVV10": {"on_each_pair's_order": {"agree": 6, "disagree": 0}, "mean_difference": -0.4, "mean_absolute_difference_as_percent_of_the_mean_size": 0.3}, "PBEsol against r²SCAN+rVV10": {"on_each_pair's_order": {"agree": 6, "disagree": 0}, "mean_difference": -1.32, "mean_absolute_difference_as_percent_of_the_mean_size": 1.1}, "LDA against r²SCAN+rVV10": {"on_each_pair's_order": {"agree": 6, "disagree": 0}, "mean_difference": 0.75, "mean_absolute_difference_as_percent_of_the_mean_size": 0.6}}}]}